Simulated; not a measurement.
{"formula": "Ti2ZnO", "space_group": "Cmcm", "property": "phonon-limited electrical resistivity", "method": {"name": "An attempt at harmonic phonons and their coupling to each spin's electrons by linear response in PBEsol, without spin–orbit coupling", "program": "dft", "known_error": "It leaves out magnons and disorder of the spins, and in our tests it gave 0.24 to 0.79 times the measured resistivities of seven magnets that are ordered at 300 K, and Fe's current a polarisation of 21%, against 77% measured in a film (arXiv:2412.20531)."}, "notes": ["It's in PBEsol since we don't run r²SCAN's linear response on magnets."], "caution": "The crystal's structure or ground state is in some doubt; see the notes after the results.", "values": {"resistivity_300K_microohm_cm": null}, "structure": {"cell": {"a": 2.912, "b": 16.799, "c": 4.092}, "sites": [["Ti", "4c", 0, 0.1093, 0.25], ["Ti", "4c", 0, 0.2999, 0.25], ["Zn", "4c", 0, 0.46, 0.25], ["O", "4c", 0, 0.7036, 0.25]], "relaxed_in": "r²SCAN", "starting_structure": "a calculated one, made by putting other elements into a structure from the Materials Project or the Crystallography Open Database and relaxing it with the learned potential PET-OMat"}, "ground_state": {"method": "r²SCAN", "program": "dft", "energy_above_hull_meV_per_atom": 97, "magnetic_order": "antiferromagnetic", "kind_of_order_is_decided_in_this_method": false}, "notes_on_the_results": {"notes": ["No value is given. PBEsol loses its moments, so the response would be of another state than the ground state's. Either state may be the real one.", "The remaining notes are on the crystal's structure and ground state.", "The magnetic order is undecided, since the lowest states are too close to rank with confidence. DFT often gives a metal weak moments that the real one lacks, so this one's may not be real."]}, "run_times": {"this_property": ["PBEsol single point, 2 runs (16 atoms): 12 s (48 k-points, spin-polarised) and 29 s (432 k-points) on 4 vCPUs (AMD EPYC).", "PBEsol single point (16 atoms, 432 k-points, spin-polarised): 14 s on 16 vCPUs (AMD EPYC).", "PBEsol relaxation (16 atoms, 220 k-points, 11 steps): 23 s on 16 vCPUs (AMD EPYC).", "Together these used 13 vCPU-minutes."]}}